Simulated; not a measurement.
{"formula": "LaEuCuO4", "space_group": "I4mm", "property": "refractive index and optical absorption", "method": {"name": "r²SCAN by independent particles, moved to HSE06's gap, without excitons, local fields, phonons or spin–orbit coupling", "program": "dft", "known_error": "We have no test on magnets, and in our tests on 54 other crystals with direct gaps over 1.2 eV, it missed the refractive index measured below the gap by 3% on average."}, "notes": ["Spin–orbit coupling, which is left out, splits a partly filled f shell, and may change the gap and this spectrum markedly.", "HSE06 can hold up moments and open a false gap in a compound of more than divalent copper that is really a metal.", "The onsets share the error of HSE06's gap. In our tests on 44 magnetic insulators of 3d metals, HSE06 missed the measured gap, mostly an edge of absorption, by 0.7 eV on average, and was usually too wide.", "The remaining notes are on the crystal's structure and ground state.", "r²SCAN puts Eu's filled 4f levels too high, which narrows the gap of a compound of divalent Eu or closes it, and its volume can be 5% too small. It also binds trivalent Eu too weakly, by about 0.6 eV for each Eu atom beyond its usual error, in our test against measurement. r²SCAN binds monovalent Cu in oxides too weakly against divalent Cu and the metal, by about 0.1 eV for each Cu atom in our test against measurement. So it makes Cu₂O unstable against CuO and Cu, though the real one is stable.", "Beside the open 4f shell of trivalent Ce, Eu or Yb, the gap in r²SCAN usually opens at the 4f levels, and was 4 to 8 times too narrow in our tests on five oxides.", "r²SCAN can choose the wrong magnetic order, or give one to a crystal that really has none."], "caution": "Some of these results are doubtful; see the notes after them.", "values": {"refractive_index_at_long_wavelengths": 2.28, "electronic_permittivity": 5.22, "refractive_index_at_589_nm": 2.44, "refractive_index_at_589_nm_by_polarisation": {"across c": 2.6, "along c": 2.09}, "birefringence_at_long_wavelengths": 0.376, "birefringence_at_589_nm": 0.52, "abbe_number": null, "onset_of_direct_absorption_at_1_per_μm_eV": 2.79, "onset_above_band_gap_eV": 0.41, "onset_of_direct_absorption_at_10_per_μm_eV": 3.33, "direct_absorption_at_589_nm_per_μm": 0, "efficiency_of_an_ideal_solar_cell_0.5_μm_thick_by_direct_absorption_percent": 5.9}, "structure": {"cell": {"a": 3.937, "c": 12.288}, "sites": [["La", "2a", 0, 0, 0], ["Eu", "2a", 0, 0, 0.2967], ["Cu", "2a", 0, 0, 0.6573], ["O", "4b", 0, 0.5, 0.1559], ["O", "4b", 0, 0.5, 0.3956]], "relaxed_in": "r²SCAN", "starting_structure": "a calculated one, made by putting other elements into a structure from the Materials Project or the Crystallography Open Database and relaxing it with the learned potential PET-OMat"}, "ground_state": {"method": "r²SCAN", "program": "dft", "energy_above_hull_meV_per_atom": 5, "magnetic_order": "antiferromagnetic"}, "notes_on_the_results": {"notes": ["Every transition is moved up by 2.25 eV, which makes the least direct gap 2.73 eV, as in HSE06. The band gap in HSE06 is 2.37 eV, and without phonons nothing is absorbed between the two.", "The transition across r²SCAN's least direct gap is forbidden or nearly so: its Kane energy 2|p|²/m is under 0.01 eV. No transition at that point up to 3.0 eV higher has a mean Kane energy of 1 eV.", "The polarisations' onsets lie close together: their spread, from where one reaches 1 per μm to where all do, is 0.04 eV.", "Up to 10 eV, the mean ε₂, smoothed by 0.1 eV, has peaks of 11 at 3.6 eV and 4.8 at 8.9 eV.", "The mean index rises by 0.1748 from 656 to 486 nm, for an Abbe number of 8.3, which doesn't count, since the crystal absorbs at or near those wavelengths.", "Sunlight (AM1.5G) offers 7.9 mA/cm² above the band gap of 2.37 eV, of which a film 500 nm thick on a mirror, with no reflection at its front, absorbs 3.2 by direct transitions. With only the radiative loss of a perfect absorber with that gap, a film's efficiency would be 5.9%. With so indirect a gap a real film also absorbs with a phonon's help, as silicon does, and could be far more efficient. That is as uncertain as the absorption near the edge.", "The shift exceeds the gap that it corrects, so the strength of the absorption near the edge is uncertain. Where that absorption is strong, the index is uncertain too, even at long wavelengths. In a magnet one shift for all transitions is crude, and those within an ion's own shell, which colour many such crystals, are missing. r²SCAN misplaces the f levels of La and Eu, so the transitions from or to them are unreliable.", "The order of its spins splits polarisations that the given structure makes alike, so the spread of the onsets is unsure, and the birefringence may owe something to that order.", "The remaining notes are on the crystal's structure and ground state.", "Its Eu has a moment of about 6 μB, which marks it as trivalent, or nearly so. The real trivalent ion has no moment in its ground state, since its orbital moment, which is left out here, cancels its spin. r²SCAN also puts its one empty majority-spin 4f level at or just above the Fermi level, which closes any real gap or makes it far too narrow."]}, "run_times": {"this_property": ["HSE06 single point with band energies (14 atoms, 36 k-points, bands at 7 k-points, spin-polarised): 1.8 min on 16 vCPUs (Intel Xeon).", "r²SCAN single point with independent-particle optics (14 atoms, 512 k-points, 256-point k-mesh for the optics, 161 bands, k·p interpolation between the k-points, spin-polarised): 90 s on 16 vCPUs (AMD EPYC).", "r²SCAN single point with independent-particle optics (14 atoms, 512 k-points, 1 k-point for the optics, 65 empty bands, spin-polarised): 2.0 min on 16 vCPUs (AMD EPYC).", "Together these used 85 vCPU-minutes."]}}